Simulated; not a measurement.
{"formula": "PdSe2", "space_group": "Pbca", "property": "relaxed structure and ground state", "method": {"name": "r²SCAN+D4", "program": "dft", "in_general": "The crystal is relaxed with density functional theory in a plane-wave PAW code, using r²SCAN+D4, with spin. That is r²SCAN, a meta-GGA functional, with the D4 correction for dispersion forces. DFT starts from a learned potential's guess (PET-MAD or PET-OMat) where that lies near the starting structure, and from the starting structure too where the guess goes far. A few collinear magnetic orders are tried wherever a moment survives, and the relaxation keeps the starting symmetry unless such an order lowers it. All this is at 0 K, for perfectly ordered crystals, without zero-point energy, spin–orbit coupling or a Hubbard U. D4 adds an attraction between pairs of atoms, whose strength goes by their elements, their numbers of neighbours and their estimated charges, and a term for triples. For many elements the pairs' strength can change abruptly with the number of neighbours, which put steps of up to 40 meV per atom in the energies of their measured crystals as we scaled the cells. Such steps turned up with Be, Na, Mg, K, Ca, Cr, Mn, Fe, Co, Ni, Rb, Sr, Tc, Ru, Pd, In, Sn, Cs, Ba, Eu, Re, Os, Tl and Pb, though seldom with some of them. Smaller ones, of up to about 7 meV per atom, also turned up with some of the other elements, most often Mo and W."}, "notes": ["The dispersion term of r²SCAN+D4 can change abruptly with an atom's number of neighbours. As we scaled measured crystals' cells, this put steps of up to 23 meV per atom in the energies of some with Pd. We didn't check this crystal or its elements' references for such a step. One could make its cell and energy wrong."], "structure": {"cell": {"a": 5.762, "b": 5.896, "c": 7.89}, "sites": [["Pd", "4a", 0, 0, 0], ["Se", "8c", 0.1113, 0.1186, 0.4084]], "relaxed_in": "r²SCAN+D4", "starting_structure": "a measured one from the Crystallography Open Database", "before_relaxation": {"space_group": "Pbca", "cell": {"a": 5.72, "b": 5.8, "c": 7.67}, "sites": [["Pd", "4a", 0, 0, 0], ["Se", "8c", 0.11, 0.12, 0.41]]}}, "values": {"volume_Å3_per_atom": 22.33, "density_g_per_cm3": 6.55, "formation_energy_eV_per_atom": -0.338, "band_gap_eV": 0.17, "least_direct_gap_eV": 0.79, "magnetic_order": "none"}, "measured": ["Measured at an unlisted temperature: a = 5.720 Å, b = 5.800 Å and c = 7.670 Å (Naturwissenschaften 44, 229, 1957; COD 1539273). The relaxed volume is 5.3% larger. In the measured cell, the relaxed fractional coordinates put every atom within 0.02 Å of its measured place."], "notes_on_the_results": {"notes": ["Relaxed PdSe₂: space group Pbca, 12 atoms in the primitive cell, 22.33 Å³ per atom, 6.55 g/cm³", "Neighbours: Pd has 6 Se (2 at 2.45, 2 at 2.46 and 2 at 3.36 Å) [PdSe₄ square, angles 86 to 94°; 2 more Se at 3.66 Å]. Se has 1 Se at 2.39 Å and 3 Pd (1 at 2.45, 1 at 2.46 and 1 at 3.36 Å).", "The strongest bonds, judged by their lengths, form layers, and the shortest contact between those is Pd–Se at 3.36 Å.", "Formation energy: −0.338 eV per atom, from fcc Pd (space group Fm-3m, ferromagnetic in r²SCAN+D4, unlike the real metal; the moments lower it by about 10 meV per atom) and trigonal Se (space group P3_121).", "Magnetism: no moments survive from a start with parallel spins.", "Band gap (r²SCAN+D4): 0.17 eV, indirect, from Γ to a point near k = (0.35, 0.44, 0.03). The least direct gap is 0.79 eV, at a point near k = (0.24, 0, 0). Here k is in the reciprocal axes of the conventional cell."]}, "run_times": {"this_calculation": ["r²SCAN+D4 single point, 4 runs (12 atoms): from 6 s (54 k-points, light settings) to 39 s (192 k-points) on 4 vCPUs, summing to 85 s.", "r²SCAN+D4 relaxation, 2 runs (12 atoms): 14 s (150 k-points, 2 steps) and 48 s (72 k-points, 11 steps) on 16 vCPUs (AMD EPYC).", "r²SCAN+D4 single point with band energies (12 atoms, 96 k-points, bands at 115 k-points): 15 s on 16 vCPUs (AMD EPYC).", "r²SCAN+D4 single point with band energies, 2 runs (12 atoms, 96 k-points): 16 s (bands at 15 k-points) and 19 s (bands at 36 k-points) on 4 vCPUs (AMD EPYC).", "Together these used 29 vCPU-minutes."]}}